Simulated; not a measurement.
{"formula": "CuRu2O6", "space_group": "P4_2/mnm", "property": "shifts of the vibrations at Γ with pressure", "method": {"name": "harmonic modes at Γ, from force constants by displacements in r²SCAN, in cells with 2% less and more volume, with the shape and atoms relaxed, in the same magnetic order", "program": "The DFT code, with our own scripts for the modes and their slopes", "known_error": "In our only test on a metal, Sb, the slope was nearly twice the measured one, while in 14 insulators without moments, half of 62 measured slopes, all under 10 cm⁻¹ per GPa, were met within 0.4."}, "notes": ["A Grüneisen parameter is −d ln ν/d ln V, and a slope is that times the frequency over the bulk modulus, both at zero pressure and 0 K.", "In our tests, two codes' Grüneisen parameters differed by up to 0.15 for lines above 170 cm⁻¹, and mostly by up to 0.4 for those from 90 to 150, and none under 90 was compared. For a line near 90 cm⁻¹ that pressure softens fast, they were −5.9 and −4.4.", "In our tests on 20 non-magnetic metals in r²SCAN, 1.5 times the k-points along each axis changed the highest line's Grüneisen parameter by 3% or less in 18, and by 10 and 14% in the other two.", "The magnetic order lowers the symmetry, and so splits some lines. Their means are given.", "The k-points can move a metal's low modes far: in our tests a denser mesh raised one by half in one metal, and made a large imaginary one real in another.", "The remaining notes are on the crystal's structure and ground state.", "Without a U, r²SCAN can turn an insulating oxide or halide with moments into a metal.", "r²SCAN can give a metal moments that are too large, or that the real one lacks, and can choose the wrong order."], "caution": "Some of these results are doubtful; see the notes after them.", "structure": {"cell": {"a": 4.546, "c": 9.036}, "sites": [["Cu", "2a", 0, 0, 0], ["Ru", "4e", 0, 0, 0.3313], ["O", "4f", 0.3133, 0.3133, 0], ["O", "8j", 0.3011, 0.3011, 0.3286]], "relaxed_in": "r²SCAN", "starting_structure": "a guess, made by putting other elements into another crystal's structure, and relaxing or resizing it with learned potentials"}, "values": {"highest_mode_slope_cm-1_per_GPa": 4.6, "highest_mode_gruneisen_parameter": 1.21, "least_gruneisen_parameter_of_modes_from_50_cm-1": null, "modes": [{"frequency_cm-1": 100, "symmetry": "Eg", "allowed_in": "Raman", "gruneisen_parameter": 4.0, "slope_cm-1_per_GPa": 2.1, "kinetic_energy_and_motion": "Ru 70%, O 30%"}, {"frequency_cm-1": 117, "symmetry": "B1g", "allowed_in": "Raman", "gruneisen_parameter": -6.0, "slope_cm-1_per_GPa": -3.5, "kinetic_energy_and_motion": "O 100%"}, {"frequency_cm-1": 159, "symmetry": "Eu", "allowed_in": "infrared", "gruneisen_parameter": 1.4, "slope_cm-1_per_GPa": 1.1, "kinetic_energy_and_motion": "Cu 74%, Ru 20%"}, {"frequency_cm-1": 178, "symmetry": "B1u", "allowed_in": "neither Raman nor infrared", "gruneisen_parameter": 1.24, "slope_cm-1_per_GPa": 1.1, "kinetic_energy_and_motion": "Ru 54%, Cu 40%"}, {"frequency_cm-1": 205, "symmetry": "A1u", "allowed_in": "neither Raman nor infrared", "gruneisen_parameter": -1.49, "slope_cm-1_per_GPa": -1.6, "kinetic_energy_and_motion": "O 100%"}, {"frequency_cm-1": 215, "symmetry": "Eu", "allowed_in": "infrared", "gruneisen_parameter": 2.69, "slope_cm-1_per_GPa": 3.0, "kinetic_energy_and_motion": "Cu 80%"}, {"frequency_cm-1": 262, "symmetry": "B2g", "allowed_in": "Raman", "gruneisen_parameter": -0.02, "slope_cm-1_per_GPa": 0.0, "kinetic_energy_and_motion": "Ru 65%, O 35%"}, {"frequency_cm-1": 266, "symmetry": "Eg", "allowed_in": "Raman", "gruneisen_parameter": 0.16, "slope_cm-1_per_GPa": 0.2, "kinetic_energy_and_motion": "Ru 73%, O 27%"}, {"frequency_cm-1": 274, "symmetry": "B1u", "allowed_in": "neither Raman nor infrared", "gruneisen_parameter": 1.23, "slope_cm-1_per_GPa": 1.7, "kinetic_energy_and_motion": "Cu 54%, Ru 36%"}, {"frequency_cm-1": 276, "symmetry": "Eg", "allowed_in": "Raman", "gruneisen_parameter": 3.16, "slope_cm-1_per_GPa": 4.5, "kinetic_energy_and_motion": "Ru 51%, O 49%"}, {"frequency_cm-1": 277, "symmetry": "A2u", "allowed_in": "infrared", "gruneisen_parameter": 1.68, "slope_cm-1_per_GPa": 2.4, "kinetic_energy_and_motion": "Cu 79%, Ru 19%"}, {"frequency_cm-1": 279, "symmetry": "A2g", "allowed_in": "neither Raman nor infrared", "gruneisen_parameter": -0.07, "slope_cm-1_per_GPa": -0.1, "kinetic_energy_and_motion": "O 100%"}, {"frequency_cm-1": 281, "symmetry": "Eu", "allowed_in": "infrared", "gruneisen_parameter": 2.04, "slope_cm-1_per_GPa": 2.9, "kinetic_energy_and_motion": "Ru 52%, O 25%, Cu 23%"}, {"frequency_cm-1": 289, "symmetry": "Eu", "allowed_in": "infrared", "gruneisen_parameter": -0.05, "slope_cm-1_per_GPa": -0.1, "kinetic_energy_and_motion": "O 81%, Ru 15%"}, {"frequency_cm-1": 324, "symmetry": "B1g", "allowed_in": "Raman", "gruneisen_parameter": 0.39, "slope_cm-1_per_GPa": 0.7, "kinetic_energy_and_motion": "O 100%"}, {"frequency_cm-1": 330, "symmetry": "Eu", "allowed_in": "infrared", "gruneisen_parameter": 0.28, "slope_cm-1_per_GPa": 0.5, "kinetic_energy_and_motion": "O 75%, Ru 25%"}, {"frequency_cm-1": 339, "symmetry": "A1g", "allowed_in": "Raman", "gruneisen_parameter": -0.1, "slope_cm-1_per_GPa": -0.2, "kinetic_energy_and_motion": "Ru 92%"}, {"frequency_cm-1": 346, "symmetry": "Eg", "allowed_in": "Raman", "gruneisen_parameter": 0.8, "slope_cm-1_per_GPa": 1.4, "kinetic_energy_and_motion": "O 99%"}, {"frequency_cm-1": 383, "symmetry": "B2u", "allowed_in": "neither Raman nor infrared", "gruneisen_parameter": 0.39, "slope_cm-1_per_GPa": 0.8, "kinetic_energy_and_motion": "O 100%"}, {"frequency_cm-1": 393, "symmetry": "A2g", "allowed_in": "neither Raman nor infrared", "gruneisen_parameter": 0.46, "slope_cm-1_per_GPa": 0.9, "kinetic_energy_and_motion": "O 100%"}, {"frequency_cm-1": 411, "symmetry": "B2g", "allowed_in": "Raman", "gruneisen_parameter": -1.57, "slope_cm-1_per_GPa": -3.3, "kinetic_energy_and_motion": "O 82%, Ru 18%; stretches Cu–O"}, {"frequency_cm-1": 429, "symmetry": "A1g", "allowed_in": "Raman", "gruneisen_parameter": null, "slope_cm-1_per_GPa": null, "kinetic_energy_and_motion": "O 95%; stretches Cu–O and Ru–O"}, {"frequency_cm-1": 448, "symmetry": "Eu", "allowed_in": "infrared", "gruneisen_parameter": 1.65, "slope_cm-1_per_GPa": 3.8, "kinetic_energy_and_motion": "O 94%; stretches Cu–O"}, {"frequency_cm-1": 470, "symmetry": "A2u", "allowed_in": "infrared", "gruneisen_parameter": 1.22, "slope_cm-1_per_GPa": 2.9, "kinetic_energy_and_motion": "O 80%, Ru 17%; stretches Cu–O and Ru–O"}, {"frequency_cm-1": 481, "symmetry": "Eg", "allowed_in": "Raman", "gruneisen_parameter": 1.78, "slope_cm-1_per_GPa": 4.4, "kinetic_energy_and_motion": "O 96%; stretches Ru–O"}, {"frequency_cm-1": 507, "symmetry": "B1u", "allowed_in": "neither Raman nor infrared", "gruneisen_parameter": 1.55, "slope_cm-1_per_GPa": 4.0, "kinetic_energy_and_motion": "O 94%; stretches Cu–O"}, {"frequency_cm-1": 534, "symmetry": "A2u", "allowed_in": "infrared", "gruneisen_parameter": 0.86, "slope_cm-1_per_GPa": 2.4, "kinetic_energy_and_motion": "O 92%; stretches Ru–O"}, {"frequency_cm-1": 556, "symmetry": "Eu", "allowed_in": "infrared", "gruneisen_parameter": 1.84, "slope_cm-1_per_GPa": 5.2, "kinetic_energy_and_motion": "O 94%; stretches Ru–O and Cu–O"}, {"frequency_cm-1": 572, "symmetry": "A1g", "allowed_in": "Raman", "gruneisen_parameter": null, "slope_cm-1_per_GPa": null, "kinetic_energy_and_motion": "O 99%; stretches Cu–O and Ru–O"}, {"frequency_cm-1": 594, "symmetry": "B1u", "allowed_in": "neither Raman nor infrared", "gruneisen_parameter": 0.62, "slope_cm-1_per_GPa": 1.9, "kinetic_energy_and_motion": "O 91%; stretches Ru–O"}, {"frequency_cm-1": 594, "symmetry": "Eg", "allowed_in": "Raman", "gruneisen_parameter": 1.6, "slope_cm-1_per_GPa": 4.9, "kinetic_energy_and_motion": "O 98%; stretches Ru–O"}, {"frequency_cm-1": 603, "symmetry": "Eu", "allowed_in": "infrared", "gruneisen_parameter": 1.78, "slope_cm-1_per_GPa": 5.5, "kinetic_energy_and_motion": "O 91%; stretches Ru–O"}, {"frequency_cm-1": 605, "symmetry": "B2g", "allowed_in": "Raman", "gruneisen_parameter": null, "slope_cm-1_per_GPa": null, "kinetic_energy_and_motion": "O 86%; stretches Ru–O and Cu–O"}, {"frequency_cm-1": 667, "symmetry": "B1u", "allowed_in": "neither Raman nor infrared", "gruneisen_parameter": 1.84, "slope_cm-1_per_GPa": 6.3, "kinetic_energy_and_motion": "O 99%; stretches Ru–O"}, {"frequency_cm-1": 669, "symmetry": "A1g", "allowed_in": "Raman", "gruneisen_parameter": 1.58, "slope_cm-1_per_GPa": 5.4, "kinetic_energy_and_motion": "O 99%; stretches Ru–O"}, {"frequency_cm-1": 738, "symmetry": "A2u", "allowed_in": "infrared", "gruneisen_parameter": 1.35, "slope_cm-1_per_GPa": 5.1, "kinetic_energy_and_motion": "O 99%; stretches Ru–O"}, {"frequency_cm-1": 749, "symmetry": "B2g", "allowed_in": "Raman", "gruneisen_parameter": 1.21, "slope_cm-1_per_GPa": 4.6, "kinetic_energy_and_motion": "O 96%; stretches Ru–O"}], "bulk_modulus_GPa": 195, "percent_change_of_axes_for_1_percent_of_volume": {"a": 0.46, "c": 0.08}}, "ground_state": {"method": "r²SCAN", "program": "dft", "energy_above_hull_meV_per_atom": 0, "magnetic_order": "ferrimagnetic"}, "notes_on_the_results": {"notes": ["The lines at 429, 572 and 605 cm⁻¹ move too unevenly on the two sides to have a single slope. Squeezing and stretching give Grüneisen parameters of −0.40 and −0.83 at 429 cm⁻¹; 1.39 and 0.67 at 572 cm⁻¹; 0.84 and 0.42 at 605 cm⁻¹. Any other figure for such a line is the mean of the two sides', and counts as no value.", "If it's really a metal, free electrons largely hide the infrared lines.", "A separate calculation of its harmonic spectrum, by frozen waves, found no imaginary mode at its own wavevectors.", "The remaining notes are on the crystal's structure and ground state.", "In its magnetic order, a distortion shifts atoms by up to 0.01 Å, which is averaged out in the structure that is given.", "The ground state leaves out spin–orbit coupling, which is strong on Ru, and can change or remove the moments, and with them the order and any gap."]}, "run_times": {"this_property": ["r²SCAN relaxation in a fixed cell, 5 runs (36 atoms, 243 k-points, spin-polarised): from 2.1 min (3 steps) to 3.8 min (5 steps) on 16 vCPUs (AMD EPYC), summing to 14 min.", "r²SCAN finite-difference Γ-point phonons with their ground state, 2 runs (36 atoms, 243 k-points, spin-polarised): 4.5 h each on 16 vCPUs (AMD EPYC).", "r²SCAN finite-difference Γ-point phonons with their ground state (36 atoms, 243 k-points, spin-polarised): 2.3 h on 32 vCPUs (Intel Xeon).", "Together these used 221 vCPU-hours."]}}